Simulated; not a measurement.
{"formula": "NbMnP", "space_group": "P2_1/m", "property": "relaxed structure and formation energy", "method": {"name": "r²SCAN", "program": "dft", "known_error": "On magnetic metals in our tests, it missed measured formation enthalpies by 0.08 eV per atom and volumes by 2% on average. Its competing phases and elements may have used any of our builds. Put on one zero, their energies agreed within 0.13 meV per atom in nine of ten, but about one magnetic run in fifty ended in another state."}, "notes": ["A learned potential took the relaxation's first steps, and DFT finished it. No distortion of lower symmetry was looked for, except any that an order of spins or orbitals brings, so the crystal may be unstable against one.", "The hull is built from a list of measured and predicted phases of these elements, in the same method. Most of those were relaxed by a learned potential and then loosely by DFT, which in a few left the potential's cell as it was.", "In our tests the cohesive energies of 22 transition metals missed by 0.4 eV per atom on average, and a compound carries its elements' errors in proportion.", "The states at the Fermi level are averaged over about 0.1 eV.", "A label such as Nb1 counts that element's sites, in the structure's order.", "The formation energy is relative to bcc Nb, antiferromagnetic δ-Mn (lower in r²SCAN than its usual form) and black P (measured enthalpies usually start from red P or else from white P, which lies higher).", "A non-collinear magnetic order, of which none was calculated, may be lower.", "r²SCAN can give a metal moments that are too large, or that the real one lacks, and can choose the wrong order."], "caution": "Some of these results are doubtful; see the notes after them.", "values": {"formation_energy_eV_per_atom": -0.841, "energy_above_hull_meV_per_atom": 19, "cohesive_energy_eV_per_atom": 5.19, "band_gap_eV": 0.0, "states_at_fermi_level_per_eV_per_atom": 0.45, "unenhanced_sommerfeld_coefficient_mJ_per_K2_per_mol_of_atoms": 1.07, "density_g_per_cm3": 7.33, "volume_Å3_per_atom": 13.51, "magnetic_order": "ferrimagnetic", "kind_of_order_is_decided_in_this_method": false, "net_moment_μB_per_formula_unit": 0.65, "dimensions_of_bonding": 3, "is_polar": false, "nearest_neighbours_Å": {"Mn–P": 2.32, "Nb–P": 2.57}, "neighbours": {"Nb1": "5 P (2 at 2.58, 1 at 2.60 and 2 at 2.62 Å), 7 Mn at 2.77 to 2.93 Å and 5 Nb at 3.27 to 3.49 Å", "Nb2": "5 P (4 at 2.60 and 1 at 2.65 Å), 5 Mn (2 at 2.82, 2 at 2.85 and 1 at 3.06 Å) and 7 Nb at 3.13 to 3.49 Å", "Nb3": "5 P (1 at 2.57, 2 at 2.59 and 2 at 2.61 Å), 6 Mn at 2.81 to 3.18 Å and 4 Nb (2 at 3.15, 1 at 3.27 and 1 at 3.36 Å)", "Mn1": "4 P (3 at 2.36 and 1 at 2.42 Å), 3 Mn (2 at 2.59 and 1 at 2.69 Å) and 5 Nb (2 at 2.77, 2 at 2.81 and 1 at 2.97 Å) [MnP₄ tetrahedron, angles 95 to 119°]", "Mn2": "4 P (2 at 2.32, 1 at 2.43 and 1 at 2.45 Å), 2 Mn at 2.64 Å and 6 Nb at 2.81 to 3.06 Å [MnP₄ tetrahedron, angles 97 to 119°]", "Mn3": "4 P (2 at 2.35, 1 at 2.41 and 1 at 2.42 Å), 1 Mn at 2.69 Å and 7 Nb at 2.83 to 3.18 Å [MnP₄ tetrahedron, angles 96 to 117°]", "P1": "5 Mn (2 at 2.35 and 3 at 2.36 Å) and 4 Nb (1 at 2.57, 1 at 2.60 and 2 at 2.61 Å)", "P2": "3 Mn (1 at 2.41, 1 at 2.42 and 1 at 2.43 Å) and 6 Nb (2 at 2.58, 2 at 2.59 and 2 at 2.60 Å)", "P3": "4 Mn (2 at 2.32, 1 at 2.42 and 1 at 2.45 Å) and 5 Nb (2 at 2.60, 2 at 2.62 and 1 at 2.65 Å)"}, "lowest_mixture_of_other_formulas": [{"formula": "Nb5Mn4P4", "space_group": "I4/m", "share_of_atoms": 0.722, "formation_energy_eV_per_atom": -0.798, "structure_is_by_analogy": true}, {"formula": "Mn2P", "space_group": "Pnma", "share_of_atoms": 0.167, "formation_energy_eV_per_atom": -0.553, "structure_is_by_analogy": true}, {"formula": "NbP", "space_group": "I4_1md", "share_of_atoms": 0.111, "formation_energy_eV_per_atom": -1.107, "structure_is_from": "the Materials Project"}], "energy_above_that_mixture_meV_per_atom": -49}, "structure": {"cell": {"a": 6.35, "b": 3.486, "c": 10.986, "beta": 90.11}, "sites": [["Nb", "2e", 0.0287, 0.25, 0.2175], ["Nb", "2e", 0.5376, 0.25, 0.1163], ["Nb", "2e", 0.6455, 0.25, 0.4157], ["Mn", "2e", 0.0082, 0.25, 0.5873], ["Mn", "2e", 0.1391, 0.25, 0.9589], ["Mn", "2e", 0.637, 0.25, 0.7052], ["P", "2e", 0.2415, 0.25, 0.4203], ["P", "2e", 0.2655, 0.25, 0.7505], ["P", "2e", 0.7619, 0.25, 0.9134]], "relaxed_in": "r²SCAN", "before_relaxation": {"source": "a calculated one from the Alexandria database", "space_group": "P2_1/m", "cell": {"a": 6.282, "b": 3.543, "c": 10.814, "beta": 90.17}, "sites": [["Nb", "2e", 0.0273, 0.25, 0.2134], ["Nb", "2e", 0.531, 0.25, 0.1165], ["Nb", "2e", 0.6485, 0.25, 0.4183], ["Mn", "2e", 0.0047, 0.25, 0.5867], ["Mn", "2e", 0.1431, 0.25, 0.9601], ["Mn", "2e", 0.6386, 0.25, 0.7036], ["P", "2e", 0.2352, 0.25, 0.4182], ["P", "2e", 0.267, 0.25, 0.7515], ["P", "2e", 0.7695, 0.25, 0.9163]]}}, "notes_on_the_results": {"notes": ["Through its 5 P, Nb1 shares edges with 5 Nb and 7 Mn, and corners with 11 Nb (Nb–P–Nb 120 to 138°) and 5 Mn. Through its 5 P, Nb2 shares edges with 7 Nb and 5 Mn, and corners with 8 Nb (Nb–P–Nb 136 to 138°) and 8 Mn. Through its 5 P, Nb3 shares edges with 6 Nb and 6 Mn, and corners with 7 Nb (Nb–P–Nb 120 to 138°) and 9 Mn. Through its 4 P, Mn1 shares edges with 5 Nb and 3 Mn, and corners with 8 Nb and 8 Mn (Mn–P–Mn 95 to 138°). Through its 4 P, Mn2 shares edges with 6 Nb and 2 Mn, and corners with 9 Nb and 7 Mn (Mn–P–Mn 97 to 131°). Through its 4 P, Mn3 shares edges with 7 Nb and 1 Mn, and corners with 5 Nb and 11 Mn (Mn–P–Mn 96 to 138°).", "The crystal lies 19 meV per atom above another structure of this formula, one from the Materials Project in space group Pnma. That structure has a formation energy of −0.860 eV per atom and 13.5 Å³ per atom, and is listed with 12 atoms in its primitive cell. On its own mesh of k-points, that structure's gap is zero in r²SCAN (a full calculation may find another magnetic order, and a gap that differs by about 1 eV). The Materials Project or the COD lists a sample in that space group.", "The Mn₂P in the mixture lies 18 meV per atom below a measured form, which is in space group P-62m (COD 1539073).", "The magnetic order is undecided, since the lowest states are too close to rank with confidence."]}, "run_times": {"relaxation_and_ground_state": ["The learned potential PET-OMat, first guess at the structure, which DFT may not use (18 atoms): 8 s on 4 vCPUs (Intel Xeon).", "r²SCAN single point (18 atoms, 48 k-points, spin-polarised): 58 s on 4 vCPUs (Intel Xeon).", "r²SCAN single point, 58 runs: from 5 s (18 atoms, 180 k-points, light settings) to 93 s (36 atoms, 192 k-points, spin-polarised) on 16 vCPUs, summing to 33 min.", "r²SCAN relaxation, 8 runs (spin-polarised): from 22 s (18 atoms, 162 k-points, 6 steps) to 89 s (36 atoms, 96 k-points, 5 steps) on 16 vCPUs, summing to 6.8 min.", "r²SCAN single point with band energies (18 atoms, 384 k-points, bands at 274 k-points, spin-polarised): 58 s on 16 vCPUs (AMD EPYC).", "Together these used 11 vCPU-hours."]}}